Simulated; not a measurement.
{"formula": "Mg4Sn5", "space_group": "I4/mmm", "property": "plasma frequency and Fermi velocity", "method": {"name": "r²SCAN", "program": "The DFT code and BoltzTraP2 26.3.1", "known_error": "In our tests on 28 metals, its plasma frequencies missed the measured ones by 13% in the median and were mostly too high, most of all in the magnets Fe and FeSn, at 1.7 and 2.6 times the measured."}, "notes": ["BoltzTraP2 interpolated the bands from 1595 irreducible k-points. The sums over the Fermi surface are at 300 K, without spin–orbit coupling. The plasma frequency is Drude's, unscreened. All electrons are taken to have one mean free path λ, which isn't calculated. Correlations that make electrons heavier are left out.", "The remaining notes are on the crystal's structure and ground state.", "r²SCAN puts grey tin, the reference for Sn, about 0.1 eV per atom too far below white tin, the metal (against the real difference in Mehl et al., arXiv:2010.07168). So a metal's formation energy can be about 0.1 eV too high for each Sn atom, as our fit to measured intermetallics also finds, with a wide scatter. That changes its energy above the hull only where elemental Sn is a competing phase."], "structure": {"cell": {"a": 9.858, "c": 4.535}, "sites": [["Mg", "8i", 0.3318, 0, 0], ["Sn", "2a", 0, 0, 0], ["Sn", "8h", 0.3284, 0.3284, 0]], "relaxed_in": "r²SCAN", "starting_structure": "a calculated one from the Alexandria database"}, "values": {"plasma_frequency_eV": 6.98, "rms_fermi_velocity_1e5_m_per_s": 10.1, "resistivity_times_mean_free_path_1e-16_ohm_m2": 10.9, "lowest_plasma_frequency_eV": 6.64, "highest_plasma_frequency_eV": 7.63, "resistivity_times_mean_free_path_along_best_axis_1e-16_ohm_m2": 9.67, "resistivity_times_mean_free_path_along_worst_axis_1e-16_ohm_m2": 11.7}, "ground_state": {"method": "r²SCAN", "program": "dft", "energy_above_hull_meV_per_atom": 206, "magnetic_order": "none"}, "notes_on_the_results": {"notes": ["The plasma frequency is 6.64 eV in the ab plane and 7.63 along c, with a root mean square of 6.98. On their own k-mesh, these sums have 0.44 states per eV and atom at the Fermi level.", "The resistivity times λ is 11.7 × 10⁻¹⁶ Ω m² in the ab plane and 9.67 along c, with a harmonic mean of 10.9."]}, "run_times": {"this_property": ["r²SCAN single point with band energies (9 atoms, 192 k-points, bands at 42 k-points): 16 s on 4 vCPUs (Intel Xeon).", "r²SCAN single point with band energies, 8 runs (9 atoms, 192 k-points): from 11 s (bands at 320 k-points) to 44 s (bands at 1,595 k-points) on 16 vCPUs (Intel Xeon), summing to 2.9 min.", "BoltzTraP2, band interpolation and Boltzmann transport, 5 runs (9 atoms, 7 bands): from 12 s (42 irreducible k-points) to 26 s (1,595 irreducible k-points) on 4 vCPUs (AMD EPYC), summing to 77 s.", "Together these used 52 vCPU-minutes."]}}